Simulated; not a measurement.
{"formula": "Cd3BeS4", "space_group": "I-42m", "property": "band gap", "method": {"name": "HSE06, without phonons or spin–orbit coupling, but for the values that name the coupling", "program": "dft", "known_error": "In our tests on 150 semiconductors to which it gave 1 to 4 eV, HSE06 missed the measured gap by 0.3 eV on average, and was up to about 1 eV too narrow in ionic ones."}, "structure": {"cell": {"a": 5.632, "c": 11.123}, "sites": [["Cd", "2a", 0, 0, 0], ["Cd", "4d", 0, 0.5, 0.25], ["Be", "2b", 0, 0, 0.5], ["S", "8i", 0.2183, 0.2183, 0.3887]], "relaxed_in": "r²SCAN", "starting_structure": "a calculated one from the Alexandria database"}, "values": {"band_gap_eV": 2.7, "gap_type": "direct", "valence_top_at": "Γ", "conduction_bottom_at": "Γ", "least_direct_gap_eV": 2.7, "band_gap_with_spin_orbit_eV": 2.68}, "ground_state": {"method": "r²SCAN", "program": "dft", "energy_above_hull_meV_per_atom": 32, "band_gap_eV": 2.15, "magnetic_order": "none"}, "notes_on_the_results": {"notes": ["The gap with spin–orbit coupling is HSE06's, less the 0.02 eV that the coupling takes from the gap in r²SCAN on this structure."]}, "run_times": {"this_property": ["HSE06 single point with band energies (8 atoms, 75 k-points, bands at 2 k-points): 24 s on 16 vCPUs (AMD EPYC).", "r²SCAN+SOC single point with band energies (8 atoms, 75 k-points, with a search for the band edges): 45 s on 16 vCPUs (Intel Xeon).", "Together these used 18 vCPU-minutes.", "Of these, the runs added for a study of the band edges with spin–orbit coupling used 12 vCPU-minutes."]}}